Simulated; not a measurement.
{"formula": "SrIn2S4", "space_group": "Cmcm", "property": "spin–orbit splittings at the band edges", "method": {"name": "r²SCAN with spin–orbit coupling", "program": "dft", "known_error": "In our tests on 11 semiconductors with no atom heavier than tellurium, r²SCAN's split-off energies were typically 5% under the measured ones (in Carrier and Wei, arXiv:cond-mat/0403409), while its gaps are usually too narrow, and its spin splittings have had only one test against measurement (Sakano et al., arXiv:1205.3005)."}, "notes": ["The bands, and so the gap, were made self-consistent with spin–orbit coupling, with no atom moved.", "The crystal has an inversion, which with time reversal keeps every level twofold, so no band's spins are split.", "Coordinates of k are in the reciprocal axes of the conventional cell.", "The remaining notes are on the crystal's structure and ground state.", "The gap in r²SCAN is typically 20 to 30% too narrow, by our tests."], "values": {"r²SCAN_gap_without_the_coupling_eV": 1.23, "r²SCAN_gap_with_the_coupling_eV": 1.23, "valence_top_at": "Γ", "conduction_bottom_at": "zone-boundary point k = (0.5, 0.5, 0)", "valence_spin_splitting_meV": 0, "valence_spin_splitting_coefficient_α_eV_Å": 0, "conduction_spin_splitting_meV": 0, "conduction_spin_splitting_coefficient_α_eV_Å": 0}, "structure": {"cell": {"a": 3.945, "b": 12.85, "c": 12.597}, "sites": [["Sr", "4c", 0, 0.1058, 0.25], ["In", "8f", 0, 0.3612, 0.0674], ["S", "4a", 0, 0, 0], ["S", "4c", 0, 0.4405, 0.25], ["S", "8f", 0, 0.2743, 0.6126]], "relaxed_in": "r²SCAN", "starting_structure": "a calculated one from the Alexandria database"}, "ground_state": {"method": "r²SCAN", "program": "dft", "energy_above_hull_meV_per_atom": 50, "magnetic_order": "none"}, "notes_on_the_results": {"notes": ["Without the coupling, neither edge is a threefold level that lies clear of the other bands, so no split-off energy is given.", "The remaining notes are on the crystal's structure and ground state.", "The crystal lies 50 meV per atom above another structure of this formula, a measured one (COD 8104369) in space group Fddd."]}, "run_times": {"this_property": ["r²SCAN+SOC single point with band energies (14 atoms, 40 k-points, with a search for the band edges over many further k-points): 12 s on 16 vCPUs (AMD EPYC)."]}}